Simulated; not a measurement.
{"material": "R-3m Bi(01-12) on P6₃/mmc Hf(0001)", "family": "joints between two conductors", "design": {"substrate": "Hf", "film": "Bi", "fit": 1}, "method": "One abrupt interface between two stoichiometric slabs in vacuum, at 0 K, with the film strained to the substrate. Indices are on the axes of each space group's standard setting. Each crystal was relaxed beforehand in r²SCAN+rVV10 in VASP. The learned potential PET-MAD ranked its faces and endings, and with D3 chose the arrangement, and but for magnetic metals and some other magnets set the film's thinning and inner displacements and each slab's far face, which DFT holds as they are. r²SCAN+rVV10 in our DFT code (PAW, 480 eV, dipole correction) relaxed up to 6 Å on each side of the interface, and the same atoms of each slab alone, for up to three pairs of endings. The values are those of the pair with the highest work of separation less the cost of its two cuts, which is the potential's less what the bare slabs gain in DFT.", "check_against_measurements": {"summary": "The works were compared with published values for 30 pairs. The 6 pairs of solid elements, whose values rest on estimated surface energies, were 0.27 J/m² off (root mean square), but the 24 of a metal on a carbide, nitride or boride, mostly measured as liquid drops and then raised by 28% (the median by which the solid metals' calculated surface energies exceed their liquids' measured surface tensions), were 1.3 J/m² too high on average, and their differences hardly beat predicting none (1.15 against 1.26 J/m²). The work functions of 41 faces, nearly all of elements, were 0.31 eV off, and 0.11 eV too low on average. Works between other compounds, and the distance, are unchecked. About a fifth of the library was added after this comparison: most of its magnets, ordered alloys and semimetals, every crystal of over 24 atoms, and those with Pr, Nd or a noble gas.", "properties": {"work of separation": {"bar": "missed, with an error in a change of 1.18 J/m², against a bar of 0.45 and 1.44 for predicting no change", "least_change_taken_as_resolved": "1.45 J/m²"}, "contact potential": {"bar": "missed, with an error in a change of 0.41 eV, against a bar of 0.30 and 0.82 for predicting no change", "least_change_taken_as_resolved": "0.45 eV"}}}, "warnings": ["So thin a slab of Bi(01-12) tends to pair its four planes into two bilayers, and then lacks the bulk's interior.", "Nothing tests how far the two crystals would react in time, or whether this interface could be grown. Other faces, endings or oxygen contents can give very different values."], "caution": "Some of these results are doubtful; see the notes after them.", "substrate": {"formula": "Hf", "space_group": "P6_3/mmc", "lattice_lengths_A": [3.183, 3.183, 5.022], "face": "(0001)", "cells_in_the_ending": 1, "outer_planes_before_relaxing": "Hf, Hf at 2.5 Å", "bare_work_function_eV": 4.62}, "film": {"formula": "Bi", "space_group": "R-3m", "lattice_lengths_A": [4.524, 4.524, 12.052], "face": "(01-12)", "cells_in_the_ending": 1, "outer_planes_before_relaxing": "Bi₂, Bi₂ at 3.4 Å", "note": "The lattice lengths are the unstrained crystal's, and the bare levels the strained film's.", "bare_work_function_eV": 4.1}, "fit": "6 cells of Bi(01-12) on 15 of Hf(0001), with [01-1-1] along [11-20], in 131.6 Å² and 123 atoms; the film is strained by +1.6% and −0.4% in the plane and +0.0% along its normal", "values": {"work_of_separation_J_per_m2": 2.48, "shortest_distance_across_A": 3.03, "contact_potential_eV": -0.52}, "standard_errors": {"contact_potential_eV": 0.07}, "definitions": {"work_of_separation_J_per_m2": "The energy to part the interface into two relaxed slabs, with the film still strained.", "shortest_distance_across_A": "The shortest distance between an atom of the substrate and one of the film.", "contact_potential_eV": "The film's work function less the substrate's, on the bare faces that join.", "standard_errors": "Rough allowances for tied endings, a field in a slab, charge in r²SCAN's bands or a semimetal's gap on the k-mesh. They aren't statistical, and leave out the method's own error."}, "search": ["the learned potential PET-MAD, with D3's dispersion, relaxed 32 placings, and has a work of separation of 2.34 J/m² for this one", "Hf ends, before relaxing and in one cell of its face, in Hf, Hf at 2.5 Å", "Bi ends, before relaxing and in one cell of its face, in Bi₂, Bi₂ at 3.4 Å"], "other_endings": [], "bonding": "shortest distance across 3.03 Å (Bi–Hf, the film's atom first); contacts within 1.17 times their covalent radii and 0.7 Å of both atoms' shortest: Bi–Hf 27.4 per nm² at 3.03–3.40 Å", "structure": {"cell_A": [[-9.548, 0.0, 0.0], [4.774, -13.782, 0.0], [0.0, 0.0, 35.84]], "symbols": "Hf Hf Hf Hf Hf Hf Hf Hf Hf Hf Hf Hf Hf Hf Hf Hf Hf Hf Hf Hf Hf Hf Hf Hf Hf Hf Hf Hf Hf Hf Hf Hf Hf Hf Hf Hf Hf Hf Hf Hf Hf Hf Hf Hf Hf Hf Hf Hf Hf Hf Hf Hf Hf Hf Hf Hf Hf Hf Hf Hf Hf Hf Hf Hf Hf Hf Hf Hf Hf Hf Hf Hf Hf Hf Hf Bi Bi Bi Bi Bi Bi Bi Bi Bi Bi Bi Bi Bi Bi Bi Bi Bi Bi Bi Bi Bi Bi Bi Bi Bi Bi Bi Bi Bi Bi Bi Bi Bi Bi Bi Bi Bi Bi Bi Bi Bi Bi Bi Bi Bi Bi Bi Bi", "substrate_atoms": 75, "positions_from_the_learned_potential_A": [[-1.59, -10.11, 6.81], [-3.18, -9.19, 9.23], [-1.59, -10.11, 11.79], [-3.16, -9.2, 14.31], [-1.59, -10.05, 16.87], [-3.19, -7.35, 6.81], [-4.77, -6.43, 9.23], [-3.18, -7.35, 11.79], [-4.78, -6.45, 14.28], [-3.22, -7.35, 16.75], [-4.78, -4.59, 6.81], [-6.37, -3.68, 9.23], [-4.77, -4.59, 11.79], [-6.37, -3.66, 14.3], [-4.77, -4.64, 16.71], [-6.37, -1.84, 6.81], [-7.96, -0.92, 9.23], [-6.37, -1.84, 11.79], [-7.95, -0.93, 14.37], [-6.37, -1.89, 16.85], [1.59, -10.11, 6.81], [-0.0, -9.19, 9.23], [1.59, -10.11, 11.79], [-0.02, -9.19, 14.31], [1.6, -10.08, 16.74], [-0.0, -7.35, 6.81], [-1.59, -6.43, 9.23], [0.0, -7.35, 11.79], [-1.59, -6.41, 14.33], [0.04, -7.34, 16.77], [-1.59, -4.59, 6.81], [-3.18, -3.68, 9.23], [-1.59, -4.59, 11.79], [-3.15, -3.67, 14.33], [-1.59, -4.68, 16.89], [-3.19, -1.84, 6.81], [-4.77, -0.92, 9.23], [-3.18, -1.84, 11.79], [-4.77, -0.93, 14.36], [-3.18, -1.85, 16.85], [-0.0, -12.86, 6.81], [-1.59, -11.95, 9.23], [0.0, -12.86, 11.79], [-1.59, -11.93, 14.36], [0.0, -12.85, 16.85], [-4.78, -10.11, 6.81], [3.18, -9.19, 9.23], [-4.77, -10.11, 11.79], [-6.36, -9.18, 14.29], [-4.79, -10.09, 16.76], [-6.37, -7.35, 6.81], [1.59, -6.43, 9.23], [-6.37, -7.35, 11.79], [1.61, -6.44, 14.3], [-6.36, -7.37, 16.84], [1.59, -4.59, 6.81], [-0.0, -3.68, 9.23], [-7.96, -4.59, 11.79], [-0.01, -3.67, 14.35], [-7.94, -4.63, 16.76], [-0.0, -1.84, 6.81], [-1.59, -0.92, 9.23], [0.0, -1.84, 11.79], [-1.59, -0.92, 14.36], [0.0, -1.84, 16.86], [3.18, -12.86, 6.81], [1.59, -11.95, 9.23], [3.18, -12.86, 11.79], [1.59, -11.97, 14.32], [3.17, -12.82, 16.82], [-3.19, -12.86, 6.81], [-4.77, -11.95, 9.23], [-3.18, -12.86, 11.79], [-4.78, -11.96, 14.33], [-3.19, -12.83, 16.84], [-4.5, -5.81, 29.03], [-1.73, -8.11, 29.01], [-2.04, -8.12, 25.96], [-4.08, -5.83, 25.97], [-4.42, -10.42, 22.81], [-1.67, -8.07, 22.69], [-1.6, -7.63, 19.29], [-4.63, -6.29, 19.32], [0.27, -5.81, 29.03], [-6.51, -8.11, 29.01], [2.74, -8.12, 25.96], [0.7, -5.83, 25.97], [0.28, -10.42, 22.73], [-6.45, -8.17, 22.7], [3.17, -9.54, 19.29], [1.42, -6.28, 19.38], [-4.5, -10.41, 29.03], [-1.73, -12.7, 29.01], [-2.04, -12.72, 25.96], [-4.08, -10.42, 25.97], [0.31, -1.16, 22.78], [-1.66, -12.77, 22.73], [-6.4, -0.03, 19.42], [-3.3, -10.72, 19.41], [0.27, -10.41, 29.03], [3.04, -12.7, 29.01], [2.74, -12.72, 25.96], [0.7, -10.42, 25.97], [-4.44, -1.27, 22.8], [3.08, -12.63, 22.75], [-4.8, -13.56, 19.42], [0.18, -10.8, 19.38], [0.27, -1.22, 29.03], [-6.51, -3.51, 29.01], [-6.81, -3.53, 25.96], [-8.85, -1.23, 25.97], [0.34, -5.79, 22.74], [-6.46, -3.54, 22.76], [-4.76, -3.09, 19.37], [-7.97, -3.06, 19.44], [-4.5, -1.22, 29.03], [-1.73, -3.51, 29.01], [-2.04, -3.53, 25.96], [-4.08, -1.23, 25.97], [-4.48, -5.86, 22.75], [-1.65, -3.48, 22.72], [-1.59, -2.98, 19.39], [1.59, -13.7, 19.47]], "relaxed_positions_A": [[-1.59, -10.11, 6.81], [-3.18, -9.19, 9.23], [-1.59, -10.11, 11.79], [-3.15, -9.2, 14.3], [-1.59, -10.05, 16.8], [-3.19, -7.35, 6.81], [-4.77, -6.43, 9.23], [-3.18, -7.35, 11.79], [-4.79, -6.45, 14.27], [-3.21, -7.35, 16.7], [-4.78, -4.59, 6.81], [-6.37, -3.68, 9.23], [-4.77, -4.59, 11.79], [-6.36, -3.65, 14.27], [-4.79, -4.62, 16.68], [-6.37, -1.84, 6.81], [-7.96, -0.92, 9.23], [-6.37, -1.84, 11.79], [-7.95, -0.93, 14.36], [-6.36, -1.89, 16.79], [1.59, -10.11, 6.81], [-0.0, -9.19, 9.23], [1.59, -10.11, 11.79], [-0.04, -9.2, 14.29], [1.6, -10.07, 16.68], [-0.0, -7.35, 6.81], [-1.59, -6.43, 9.23], [0.0, -7.35, 11.79], [-1.59, -6.37, 14.33], [0.04, -7.35, 16.7], [-1.59, -4.59, 6.81], [-3.18, -3.68, 9.23], [-1.59, -4.59, 11.79], [-3.14, -3.66, 14.36], [-1.58, -4.65, 16.9], [-3.19, -1.84, 6.81], [-4.77, -0.92, 9.23], [-3.18, -1.84, 11.79], [-4.77, -0.93, 14.36], [-3.18, -1.83, 16.82], [-0.0, -12.86, 6.81], [-1.59, -11.95, 9.23], [0.0, -12.86, 11.79], [-1.58, -11.93, 14.35], [0.0, -12.84, 16.8], [-4.78, -10.11, 6.81], [3.18, -9.19, 9.23], [-4.77, -10.11, 11.79], [-6.37, -9.17, 14.28], [-4.79, -10.08, 16.7], [-6.37, -7.35, 6.81], [1.59, -6.43, 9.23], [-6.37, -7.35, 11.79], [1.62, -6.44, 14.28], [-6.36, -7.36, 16.76], [1.59, -4.59, 6.81], [-0.0, -3.68, 9.23], [-7.96, -4.59, 11.79], [-0.04, -3.66, 14.37], [-7.92, -4.62, 16.69], [-0.0, -1.84, 6.81], [-1.59, -0.92, 9.23], [0.0, -1.84, 11.79], [-1.59, -0.9, 14.37], [-0.0, -1.83, 16.82], [3.18, -12.86, 6.81], [1.59, -11.95, 9.23], [3.18, -12.86, 11.79], [1.6, -11.96, 14.32], [3.17, -12.79, 16.79], [-3.19, -12.86, 6.81], [-4.77, -11.95, 9.23], [-3.18, -12.86, 11.79], [-4.78, -11.96, 14.31], [-3.18, -12.84, 16.78], [-4.5, -5.81, 29.09], [-1.74, -8.11, 29.07], [-2.04, -8.13, 26.02], [-4.08, -5.83, 26.03], [-4.45, -10.42, 22.87], [-1.68, -8.09, 22.81], [-1.56, -7.7, 19.26], [-4.58, -6.31, 19.23], [0.27, -5.81, 29.09], [-6.51, -8.11, 29.07], [2.73, -8.13, 26.02], [0.69, -5.83, 26.03], [0.28, -10.42, 22.83], [-6.46, -8.16, 22.83], [3.18, -9.47, 19.21], [1.44, -6.31, 19.26], [-4.5, -10.41, 29.09], [-1.74, -12.7, 29.07], [-2.04, -12.72, 26.02], [-4.08, -10.42, 26.03], [0.3, -1.18, 22.87], [-1.67, -12.76, 22.82], [-6.37, -0.13, 19.34], [-3.31, -10.68, 19.32], [0.27, -10.41, 29.09], [3.04, -12.7, 29.07], [2.73, -12.72, 26.02], [0.69, -10.42, 26.03], [-4.46, -1.26, 22.87], [3.08, -12.69, 22.87], [-4.8, -13.57, 19.36], [0.13, -10.71, 19.29], [0.27, -1.22, 29.09], [-6.51, -3.51, 29.07], [-6.82, -3.53, 26.02], [-8.86, -1.23, 26.03], [0.32, -5.8, 22.82], [-6.46, -3.54, 22.85], [-4.74, -3.09, 19.33], [-7.99, -3.12, 19.34], [-4.5, -1.22, 29.09], [-1.74, -3.51, 29.07], [-2.04, -3.53, 26.02], [-4.08, -1.23, 26.03], [-4.49, -5.85, 22.83], [-1.66, -3.5, 22.83], [-1.59, -2.8, 19.39], [1.6, -13.58, 19.41]], "largest_force_eV_per_A": 0.036}, "notes_on_the_results": {"warnings": ["Bi has few states at its Fermi level, which its faces, strain or doping can therefore move, and it's calculated without spin–orbit coupling. On this k-mesh its slab shows a gap of 0.13 eV, within which that level is unsure, and the standard errors allow half of it.", "The joined cell has rearranged, moving an atom of Bi in Bi by 2.0 Å, and another search could end elsewhere."]}, "run_times": ["structure search with the learned potential PET-MAD and D3 (123 atoms): 239 s on 16 vCPUs (AMD EPYC).", "r²SCAN+rVV10 relaxation of a slab in our DFT code, 3 runs (48 to 123 atoms): 95 to 669 s each on 16 vCPUs (Intel Xeon).", "r²SCAN+rVV10 single point of a slab in our DFT code (123 atoms): 579 s on 60 vCPUs (Intel Xeon).", "r²SCAN+rVV10 single point of a slab in our DFT code, 2 runs (48 to 75 atoms): 217 to 454 s each on 16 vCPUs (Intel Xeon)."]}